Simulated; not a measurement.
{"formula": "Na2Ta4O11", "space_group": "R-3c", "property": "the band gap as a Kohn–Sham gap plus an explicit derivative discontinuity", "method": {"name": "the GLLB-SC potential, starting from the crystal as relaxed in r²SCAN", "program": "GPAW 26.7.0", "run_in": "GLLB-SC", "in_general": "Kuisma and colleagues' potential (2010) models exact exchange, and jumps when an electron is added. It runs self-consistently on the ground state's structure, in any antiferromagnetic order, without spin–orbit coupling. Against measured gaps (Tran and Blaha's list, 2017), at measured cells, ours err by 0.35 eV without bias for 29 common s–p semiconductors. They average 0.8 eV too high for 19 wide-gap insulators, and 0.9 too low for four copper(I) compounds. GPAW gives the levels and the discontinuity, and our own scripts find the band edges. Any check in JDFTx uses pseudopotentials from an atomic solver of our own, since it can't read GPAW's files."}, "structure": {"cell": {"a": 6.212, "c": 36.685}, "sites": [["Na", "12c", 0, 0, 0.1655], ["Ta", "6b", 0, 0, 0], ["Ta", "18e", 0.3633, 0, 0.25], ["O", "12c", 0, 0, 0.0939], ["O", "18e", 0.752, 0, 0.25], ["O", "36f", 0.0319, 0.2775, 0.5307]], "relaxed_in": "r²SCAN", "starting_structure": "a measured one from the Crystallography Open Database"}, "values": {"band_gap_in_GLLB-SC_in_eV": 5.95, "excess_of_the_least_direct_gap_over_the_band_gap_in_GLLB-SC_in_eV": 0.14}, "notes_on_the_results": {"notes": ["Band gap in GLLB-SC, by GPAW, on the structure that r²SCAN gave: 5.95 eV, indirect, from Γ to the zone-boundary point k = (0, 0.5, 1). The least direct gap is 6.10 eV, at the zone-boundary point k = (0, 0.5, 1). Here k is in the reciprocal axes of the conventional cell.", "The Kohn–Sham levels lie 4.68 eV apart, and the derivative discontinuity raises the empty ones by 1.27 eV.", "Band gap in r²SCAN itself, by our DFT code in the ground state: 4.01 eV, indirect, from Γ to the zone-boundary point k = (0, 0.5, 1)."]}, "run_times": {"this_calculation": ["GPAW, GLLB-SC ground state and band-edge search (34 atoms, 32 k-points): 68 min on 16 vCPUs (AMD EPYC)."]}}